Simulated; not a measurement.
{"formula": "YNiP", "space_group": "P6_3/mmc", "property": "phonon spectrum", "method": {"name": "harmonic phonons by finite displacements in r²SCAN", "program": "The DFT code for the forces and phonopy 4.13 for the interpolation, with our own scripts for the force constants and sums", "known_error": "In our tests on crystals that r²SCAN makes metals without moments, the entropy at 298 K was typically 2% from the measured one and at worst 13% too low (13 crystals), the highest optical frequency at Γ, without any longitudinal shift, typically 4% and at worst 14% (14), and the zone's boundary wasn't tested."}, "notes": ["The force constants are from frozen waves at 8 distinct wavevectors, on a superlattice that is at least 15 Å across.", "The electrons are smeared by 0.15 eV, which weakens any anomaly that comes from the Fermi surface.", "The sums over the modes are given whether or not the crystal survives to each temperature, and leave out anharmonicity, thermal expansion and the electrons' part.", "The k-points can move a metal's low modes far: in our tests a denser mesh raised one by half in one metal, and made a large imaginary one real in another.", "An instability that the Fermi surface causes between the calculated wavevectors could be missed, as could a weak one to a uniform strain.", "The Debye temperature is that of a Debye spectrum with the same mean frequency, and can lie far from the usual one, which rests on the sound waves.", "The dispersion's lines are in the reciprocal axes of the conventional cell, and run from Γ up to the wave that doubles the primitive cell. A point with * is interpolated, which is least sure for the lowest branches, and can make a real mode imaginary."], "structure": {"cell": {"a": 3.87, "c": 15.585}, "sites": [["Y", "2a", 0, 0, 0], ["Y", "2b", 0, 0, 0.25], ["Ni", "4f", "1/3", "2/3", 0.128], ["P", "4f", "1/3", "2/3", 0.6231]], "relaxed_in": "r²SCAN", "starting_structure": "a calculated one from the Materials Project"}, "values": {"has_imaginary_modes": false, "highest_frequency_cm-1": 381, "optical_frequencies_at_gamma_cm-1": [71, 71, 72, 72, 94, 105, 125, 125, 126, 126, 138, 145, 150, 153, 153, 153, 162, 162, 167, 167, 175, 240, 245, 248, 251, 346, 346, 349, 349, 350, 350, 353, 353], "frequencies_at_zone_boundary_cm-1": {"A": [37, 37, 37, 37, 55, 55, 101, 101, 101, 101, 128, 128, 144, 144, 144, 144, 150, 150, 162, 162, 165, 165, 165, 165, 242, 242, 251, 251, 347, 347, 347, 347, 352, 352, 352, 352], "M": [117, 124, 127, 128, 130, 131, 132, 133, 141, 143, 147, 149, 150, 150, 154, 154, 162, 164, 169, 172, 207, 214, 218, 221, 226, 227, 240, 243, 362, 364, 365, 365, 366, 367, 367, 367], "L": [123, 123, 125, 125, 131, 131, 132, 132, 142, 142, 149, 149, 150, 150, 154, 154, 163, 163, 170, 170, 209, 209, 220, 220, 226, 226, 242, 242, 363, 363, 365, 365, 366, 366, 367, 367]}, "dispersion_cm-1": {"(ζ, 0, 0)": {"ζ = 0": [0, 0, 0, 71, 71, 72, 72, 94, 105, 125, 125, 126, 126, 138, 145, 150, 153, 153, 153, 161, 161, 167, 167, 175, 241, 245, 248, 251, 346, 346, 349, 349, 350, 350, 353, 353], "ζ = 1/4": [81, 83, 91, 98, 102, 103, 115, 131, 137, 141, 143, 149, 149, 153, 153, 156, 159, 159, 159, 163, 188, 190, 193, 196, 231, 238, 239, 247, 348, 349, 352, 352, 353, 354, 356, 358], "ζ = 1/2": [117, 124, 127, 128, 130, 131, 132, 133, 141, 143, 147, 149, 150, 150, 154, 154, 162, 164, 169, 172, 207, 214, 218, 221, 226, 227, 240, 243, 362, 364, 365, 365, 366, 367, 367, 367]}, "(ζ, ζ, 0)": {"ζ = 0": [0, 0, 0, 71, 71, 72, 72, 94, 105, 125, 125, 126, 126, 138, 145, 150, 153, 153, 153, 161, 161, 167, 167, 175, 241, 245, 248, 251, 346, 346, 349, 349, 350, 350, 353, 353], "ζ = 1/3*": [125, 125, 134, 138, 142, 143, 143, 144, 144, 146, 146, 147, 150, 150, 164, 164, 193, 195, 197, 200, 210, 210, 219, 219, 222, 222, 237, 237, 352, 352, 353, 353, 378, 380, 380, 381], "ζ = 1/2": [117, 124, 127, 128, 130, 131, 132, 133, 141, 143, 147, 149, 150, 150, 154, 154, 162, 164, 169, 172, 207, 214, 218, 221, 226, 227, 240, 243, 362, 364, 365, 365, 366, 367, 367, 367]}, "(0, 0, ζ)": {"ζ = 0": [0, 0, 0, 71, 71, 72, 72, 94, 105, 125, 125, 126, 126, 138, 145, 150, 153, 153, 153, 161, 161, 167, 167, 175, 241, 245, 248, 251, 346, 346, 349, 349, 350, 350, 353, 353], "ζ = 1/4*": [19, 19, 28, 55, 55, 79, 87, 87, 114, 114, 116, 136, 136, 136, 149, 150, 150, 150, 154, 163, 163, 167, 167, 171, 241, 244, 249, 252, 346, 346, 348, 348, 351, 351, 353, 353], "ζ = 1/2": [37, 37, 37, 37, 55, 55, 101, 101, 101, 101, 128, 128, 144, 144, 144, 144, 150, 150, 162, 162, 165, 165, 165, 165, 242, 242, 251, 251, 347, 347, 347, 347, 352, 352, 352, 352]}}, "density_of_states": {"bin_width_cm-1": 20, "percent_of_modes": [0, 0, 1, 1, 3, 7, 12, 21, 11, 4, 7, 8, 3, 0, 0, 0, 0, 14, 8, 0]}, "mean_frequency_cm-1": 206, "mean_frequency_by_element_cm-1": {"Y": 142, "Ni": 184, "P": 290}, "debye_temperature_of_the_mean_frequency_K": 394, "widest_gap_cm-1": 93, "branch_groups": [{"branches": 28, "range_cm-1": [0, 252], "kinetic_energy_percent": {"Y": 42, "Ni": 39, "P": 19}}, {"branches": 8, "range_cm-1": [345, 381], "kinetic_energy_percent": {"P": 84, "Ni": 15}}], "zero_point_energy_meV_per_atom": 38.2, "vibrational_free_energy_meV_per_atom": {"50 K": 38, "100 K": 36, "200 K": 21, "298 K": -4, "600 K": -123, "1000 K": -338}, "vibrational_entropy_J_per_K_mol_atoms": {"50 K": 1.7, "100 K": 8.0, "200 K": 20.0, "298 K": 28.7, "600 K": 45.3, "1000 K": 57.8}, "isochoric_heat_capacity_J_per_K_mol_atoms": {"50 K": 4.9, "100 K": 13.4, "200 K": 20.5, "298 K": 22.7, "600 K": 24.4, "1000 K": 24.7}, "isochoric_specific_heat_at_298_K_J_per_g_K": 0.382, "mean_on_site_force_constant_N_per_m": {"Y": 112, "Ni": 134, "P": 167}, "rms_displacement_along_one_axis_at_298_K_Å": {"Y": 0.073, "Ni": 0.075, "P": 0.071}, "rms_displacement_along_one_axis_at_0_K_Å": {"Y": 0.038, "Ni": 0.042, "P": 0.046}, "rms_displacement_by_axis_at_298_K_Å": {"Y": {"c": 0.073, "perpendicular to c": 0.073}, "Ni": {"c": 0.088, "perpendicular to c": 0.068}, "P": {"c": 0.081, "perpendicular to c": 0.066}}}, "ground_state": {"method": "r²SCAN", "program": "dft", "energy_above_hull_meV_per_atom": 0, "magnetic_order": "none"}, "notes_on_the_results": {"notes": ["The zone's boundary is listed only where a wave doubles the cell. The softest mode there has 50% of its kinetic energy on Y, 33% on Ni and 17% on P, and moves the atoms mostly perpendicular to c."]}, "run_times": {"this_property": ["r²SCAN single point (12 atoms, 768 k-points): 26 s on 4 vCPUs (AMD EPYC).", "r²SCAN single point, 47 runs: from 38 s (12 atoms, 768 k-points) to 4.6 min (48 atoms, 192 k-points) on 16 vCPUs (AMD EPYC), summing to 2.0 h.", "phonopy, phonon spectrum and thermal properties from given force constants (12 atoms): 2 s on 4 vCPUs (AMD EPYC).", "phonopy, phonon density of states from given force constants (12 atoms): 2 s on 4 vCPUs (AMD EPYC).", "phonopy, phonon dispersion from given force constants (12 atoms): 2 s on 4 vCPUs (AMD EPYC).", "Together these used 32 vCPU-hours."]}}